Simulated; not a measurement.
{"formula": "Sn(SCN)F", "space_group": "Pnma", "property": "surface energy and band edges", "of": {"face": "(0 1 0)", "termination": "half a plane of SnSCNF, with SnSCNF at 2.15 Å beneath it as cut"}, "method": {"name": "r²SCAN+rVV10 on a slab, with HSE06 for the band edges that are marked so", "program": "dft", "known_error": "In our tests on ten faces, ionisation energies were on average 0.4 eV off in HSE06 and 0.8 in r²SCAN, and up to 1.1 and 1.7 too low (MgO), and seven faces' affinities 0.3 and 0.4 eV off on average, and up to 0.9 and 1.2; the surface energy is untested."}, "notes": ["Layers, chains or molecules can stay where the learned potential left them, with forces under the limit, so the outer atoms' moves are unsure.", "The cut leaves half of one plane on each side, and a face that ends in a whole plane can have very different values.", "The cut breaks 4.4 Sn–F (2.36 Å) bonds per nm², for the two new faces together.", "The slab is bare and stoichiometric. A learned potential (PET-OMat) chose its cut and starting positions, from which r²SCAN+rVV10 relaxed it, with its middle held. A reconstruction may have been missed.", "The values leave out spin–orbit coupling.", "The remaining notes are on the crystal's structure and ground state.", "The gap in r²SCAN+rVV10 is typically 20 to 30% too narrow, by our tests."], "values": {"surface_energy_J_per_m2": 0.23, "ionisation_energy_eV": 5.68, "electron_affinity_eV": 2.72, "ionisation_energy_hse06_eV": 5.98, "electron_affinity_hse06_eV": 2.43, "gap_at_face_eV": 2.96, "tensile_surface_stress_averaged_over_directions_N_per_m": 0.1, "outer_atoms_move_out_from_slab_middle_A": {"Sn": -0.17, "C": -0.24, "N": -0.42, "S": -0.03, "F": -0.01}}, "structure": {"cell": {"a": 7.601, "b": 4.292, "c": 11.903}, "sites": [["Sn", "4c", 0.1329, 0.25, 0.1013], ["C", "4c", 0.4314, 0.25, 0.8929], ["N", "4c", 0.3145, 0.25, 0.9575], ["S", "4c", 0.0862, 0.25, 0.7002], ["F", "4c", 0.4215, 0.25, 0.5272]], "relaxed_in": "r²SCAN+rVV10", "starting_structure": "a calculated one from the Materials Project", "slab": {"atoms": 100, "thickness_A": 21.5, "surface_cell": {"a": 7.6, "b": 11.9, "gamma": 90.0}}}, "ground_state": {"method": "r²SCAN+rVV10", "program": "dft", "energy_above_hull_meV_per_atom": 247, "magnetic_order": "none"}, "notes_on_the_results": {"notes": ["Another cut of this face gives 0.22 J/m²."]}, "run_times": {"this_property": ["The learned potential PET-OMat, first guess at the structure, which DFT may not use (20 atoms): 9 s on 4 vCPUs (Intel Xeon).", "The learned potential PET-OMat, screening and relaxations of candidate slabs, 3 runs (at most 128 atoms): from 2.0 min (1 face) to 9.6 min (13 faces) on 16 vCPUs (AMD EPYC), summing to 14 min.", "r²SCAN+rVV10 relaxation in a fixed cell (20 atoms, 12 k-points, cell with vacuum, 7 steps): 49 s on 4 vCPUs (Intel Xeon 6975P-C).", "r²SCAN+rVV10 relaxation in a fixed cell, 9 runs (cell with vacuum): from 17 s (40 atoms, 12 k-points, 7 steps) to 2.1 min (100 atoms, 6 k-points, 8 steps) on 16 vCPUs, summing to 11 min.", "r²SCAN+rVV10 single point, 5 runs (20 atoms): from 12 s (45 k-points) to 21 s (15 k-points, cell with vacuum) on 4 vCPUs (Intel Xeon), summing to 87 s.", "r²SCAN+rVV10 single point, 13 runs (cell with vacuum): from 9 s (60 atoms, 2 k-points) to 49 s (100 atoms, 6 k-points) on 16 vCPUs, summing to 5.3 min.", "r²SCAN+rVV10 single point with band energies, 5 runs (cell with vacuum): from 40 s to 1.8 min (both of those: 100 atoms, 6 k-points, bands at 14 k-points) on 16 vCPUs, summing to 5.8 min.", "r²SCAN+rVV10 single point with band energies, 2 runs (20 atoms, 30 k-points, bands at 1 k-point): 13 to 14 s each on 4 vCPUs (Intel Xeon).", "HSE06 single point with band energies (20 atoms, 30 k-points, bands at 3 k-points): 31 s on 16 vCPUs (Intel Xeon).", "HSE06 single point, 5 runs (cell with vacuum): from 9 s (20 atoms, 6 k-points) to 94 s (60 atoms, 2 k-points) on 16 vCPUs, summing to 3.9 min.", "Together these used 11 vCPU-hours.", "These runs were for 5 cuts of its faces together."]}}